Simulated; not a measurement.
{"formula": "V9W4", "space_group": "R-3m", "property": "magnetic ground state among collinear orders", "method": {"name": "r²SCAN", "program": "dft", "known_error": "On metals of V to Ni other than oxides and halides in our tests, it told rightly whether a magnet has a net moment or is an antiferromagnet in 82 of 96, made strong magnets' net moments 14% too large on average, and gave moments to 13 of 22 that have no magnetic order. Its competing phases and elements may have used any of our builds. Put on one zero, their energies agreed within 0.13 meV per atom in nine of ten, but about one magnetic run in fifty ended in another state."}, "notes": ["The moments are spins alone, and a site's is that within a sphere whose radius is about 0.4 of its atom's shortest bond.", "A label such as V2 counts that element's sites, in the structure's order.", "The values with spin–orbit coupling rest on a further run, with no atom moved and the spins started along c. All the others leave it out.", "Plain r²SCAN's moments in the antiferromagnetic metals that we tested were about right where the measured ones are large, but 1 to 2 μB too high where those are about 2 μB or less. Plain r²SCAN also gives moments, small or large, to many metals that have no magnetic order."], "caution": "Some of these results are doubtful; see the notes after them.", "structure": {"cell": {"a": 4.888, "c": 26.647}, "sites": [["V", "3a", 0, 0, 0], ["V", "6c", 0, 0, 0.457], ["V", "18h", 0.1652, 0.8348, 0.743], ["W", "6c", 0, 0, 0.1676], ["W", "6c", 0, 0, 0.3519]], "relaxed_in": "r²SCAN", "starting_structure": "a calculated one from the Open Quantum Materials Database"}, "values": {"magnetic_order": "antiferromagnetic", "kind_of_order_is_decided_in_this_method": true, "net_moment_μB_per_formula_unit": 0.0, "site_moments_μB": {"V2": [0.58, -0.58], "V3": [0.03, -0.03, 0.0], "W1": [0.04, -0.04], "W2": [0.04, -0.04]}, "with_spin_orbit": {"sizes_of_spin_moments_μB": {"V": {"from": 0.0, "to": 0.57}}}, "without_it_on_the_same_k_points": {"sizes_of_spin_moments_μB": {"V": {"from": 0.0, "to": 0.57}}}, "list_of_orders": [{"order": "the ground state's order (spins opposed in 2/3 of the V2–V2 pairs at 4.89 Å and 1/3 at 7.17 Å)", "energy_meV_per_magnetic_atom": -6.5}, {"order": "spins opposed in 2/3 of the V2–V2 pairs at 4.89 Å and 2/3 at 7.17 Å", "energy_meV_per_magnetic_atom": -5.9}, {"order": "parallel spins", "energy_meV_per_magnetic_atom": 0}, {"order": "spins opposed in none of the V2–V2 pairs at 4.89 Å and all at 7.17 Å", "energy_meV_per_magnetic_atom": 0.8}]}, "ground_state": {"method": "r²SCAN", "program": "dft", "energy_above_hull_meV_per_atom": 38}, "notes_on_the_results": {"notes": ["By their coarse meshes of k-points, the list's energies can be several meV off.", "Spins are parallel out to 2.29 Å, and opposed in 2/3 of the V2–V2 pairs at 4.89 Å and in 2/3 at 5.40 Å. The spins form alternating (101) layers, 4.2 Å apart.", "This is the lowest state found from 13 collinear starts. The list's distances and energies, per magnetic atom, are from rougher runs with fewer k-points, on the structure relaxed from parallel spins. With the two compared states relaxed and with the full k-points, this state lies 6.4 meV per magnetic atom below parallel spins. The list leaves out the state without moments, which lies at +53. The atoms that count as magnetic here are 2/9 of the V."]}}